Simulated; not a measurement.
{"material": "amorphous SiO₂/largely crystalline HfO₂ with an oxide layer of 75% Ga and 25% Tl", "family": "dipole layers between amorphous silica and largely crystalline hafnia", "design": {"dopant": "Tl", "codopant": "Ga", "share": 75}, "added_cations_1e14_per_cm2": {"Ga": 5.44, "Tl": 1.81}, "method": "Learned potentials made this structure. NEP89 quenched the two films, and PET-MAD relaxed them, and then, with every mass set to 25 u, melted the middle of the stack at 5000 K, held it at 3200 K for 4.5 ps, cooled it to 1400 K in 9 ps and then to 100 K, and relaxed it. r²SCAN at 500 eV (PAW, Γ point, dipole correction) then relaxed it for up to 12 steps, towards 0.12 eV/Å. Atoms tagged 0 stayed where the potentials put them, and those tagged 2 moved as one body. The undoped stacks' and crystalline oxides' values were calculated beforehand in the DFT code, with the same PAW files. A threshold shift is the vacuum step of a blank, which is the same stack with a layer of HfO₂, less this stack's.", "check_against_measurements": "This method missed its check: for six elements, differences between mean shifts were 0.32 V off, where 0.25 was allowed and predicting no change gives 0.44. That supports a large change's direction, and not its size. The other quantities are unchecked. No measured shift was compared for Ga. No measured shift was compared for Tl.", "limits": "There is no silicon channel, gate metal or fixed charge, and the layer was put at the interface by hand. The potentials have no explicit long-range electrostatics. PET-MAD's energies favour large dipoles more than r²SCAN's do, so it probably exaggerates differences between layers. The slab's free faces can set its gap. The melt's height is fixed by an assumed volume for each oxide, which the added thickness mostly repeats.", "note": "This is one small glass. Its step scatters from glass to glass by 0.6 to 1.2 V, depending on the layer, so only the mean of many is a prediction. A state's shares are as the DFT code divides it among the atoms, and another division would give other shares.", "zero_of_the_shifts": "The blank only adds HfO₂ to HfO₂, which should shift nothing, yet its vacuum step lies 0.26 ± 0.05 V from that of the stack with no layer, for an unknown cause. So the zero of these shifts is unsure by about that much, and those from the blank were mostly more negative than the measured ones.", "threshold_shift_of_all_cells_V": {"mean": -0.435, "standard_error": 0.077, "cells": 125, "mean_from_the_stack_with_no_layer": -0.174}, "r2SCAN": {"vacuum_step_hafnia_less_silica_eV": -1.136, "slab_gap_eV": 3.671, "highest_filled_state_shares": {"O": 0.85, "Si": 0.0, "Hf": 0.05, "Tl": 0.1, "Ga": 0.0}, "lowest_empty_state_shares": {"O": 0.44, "Si": 0.01, "Hf": 0.32, "Tl": 0.1, "Ga": 0.12}, "threshold_shift_V": -0.472, "largest_force_left_eV_per_angstrom": 0.093, "dopants": {"Ga": {"effective_coordination_number": 4.22, "oxygen_bond_angstrom": 1.881, "share_of_its_oxygens_on_Si": 0.33, "share_of_its_oxygens_on_Hf": 0.56}, "Tl": {"effective_coordination_number": 7.51, "oxygen_bond_angstrom": 2.888, "share_of_its_oxygens_on_Si": 0.41, "share_of_its_oxygens_on_Hf": 0.76}}, "Si_O_Si_bridges": 42, "oxygens_on_one_Si": 12, "O_O_bonds": 0}, "structure_from_the_learned_potentials": {"cell_angstrom": [10.5, 10.5, 29.0], "elements": "O O O Si O Si O Si O O O Si Si O Si O Si O O Si O O O Si Si O O O Si Si O Si O Si O Si O Si O Si O O Si O Si O O O O Si O O O O O O O O O O Si O Si O Si O O O O O Si O Hf Hf O Hf O O O O O O Hf O Hf Hf O Hf O Hf O O O O O Hf Hf Hf O O Hf O Hf O O O O Hf Hf O O O Hf O O O Hf O O Hf O O O Hf O O O O O O Hf O Hf O O O Hf O O Hf O O Hf O Tl Ga Ga Ga O Tl O O O O Ga Ga O O O O Ga O", "tags": "111010011010001111101001000000111001010101100100101101010011110010001110222112122122121111221112111212121121212122121122212221212111212212121221111111111111111111", "positions_angstrom": [[2.825, 5.718, 10.124], [6.535, 3.806, 15.945], [4.569, 0.317, 10.026], [3.048, 6.274, 8.658], [1.773, 7.377, 11.97], [3.704, 4.766, 6.193], [3.866, 1.414, 7.703], [3.914, 1.639, 16.2], [4.054, 8.905, 11.782], [5.513, 8.206, 5.578], [6.072, 6.292, 10.264], [8.765, 9.824, 6.511], [5.03, 0.634, 8.52], [2.208, 0.648, 5.754], [2.411, 8.867, 11.801], [3.896, 2.397, 17.654], [5.68, 7.438, 9.208], [6.159, 0.049, 12.142], [8.361, 1.616, 10.06], [8.962, 6.721, 6.702], [7.244, 4.88, 12.323], [8.94, 5.704, 7.982], [10.147, 10.12, 5.666], [1.36, 5.976, 12.702], [7.987, 1.631, 8.498], [7.657, 6.452, 5.732], [0.04, 3.918, 9.139], [5.44, 9.821, 7.629], [5.764, 9.775, 6.022], [8.961, 4.293, 8.778], [3.981, 2.958, 15.263], [5.248, 9.741, 11.055], [1.264, 1.457, 9.086], [3.611, 1.467, 6.103], [2.461, 5.691, 5.59], [7.553, 8.073, 14.778], [8.666, 0.412, 7.701], [7.458, 10.421, 13.153], [1.766, 6.825, 7.837], [1.037, 10.347, 9.316], [6.324, 6.992, 7.776], [7.784, 4.369, 9.932], [3.327, 4.49, 11.037], [6.371, 1.542, 8.57], [6.106, 6.777, 6.17], [7.438, 0.63, 14.625], [8.414, 3.063, 7.848], [5.112, 5.533, 5.767], [2.01, 9.547, 10.356], [1.471, 6.856, 6.228], [6.108, 8.769, 10.056], [10.126, 10.239, 10.137], [4.819, 0.511, 5.426], [2.646, 4.916, 12.473], [8.879, 8.308, 7.107], [4.952, 4.187, 11.03], [3.632, 4.993, 7.814], [3.628, 3.132, 5.781], [1.933, 9.64, 13.152], [0.057, 2.164, 11.242], [9.462, 0.94, 11.007], [7.58, 6.463, 14.819], [1.202, 9.896, 6.173], [1.726, 8.403, 5.693], [6.517, 4.883, 10.885], [1.096, 9.805, 7.777], [4.09, 7.516, 8.857], [7.354, 10.024, 5.694], [7.55, 8.79, 13.332], [2.393, 3.247, 10.519], [0.933, 2.776, 9.974], [10.402, 6.494, 5.96], [4.194, 9.39, 23.14], [9.451, 9.385, 23.152], [5.341, 0.637, 23.574], [4.455, 4.4, 16.66], [4.303, 0.439, 19.478], [0.414, 2.385, 21.755], [0.401, 6.198, 17.963], [5.666, 5.888, 21.755], [5.337, 4.139, 23.569], [4.41, 7.075, 19.462], [4.19, 5.886, 23.139], [8.197, 2.385, 21.569], [8.243, 2.258, 19.427], [1.532, 0.637, 22.037], [9.68, 7.806, 19.632], [1.551, 9.693, 15.108], [6.776, 3.99, 20.022], [9.855, 5.641, 19.573], [0.417, 9.386, 21.756], [8.192, 5.888, 21.568], [4.08, 5.937, 15.401], [9.134, 3.178, 13.861], [9.5, 3.744, 19.246], [1.527, 7.635, 22.033], [7.722, 5.338, 16.431], [5.176, 2.216, 19.385], [1.369, 4.498, 19.97], [2.901, 0.641, 23.512], [3.64, 9.083, 19.455], [0.094, 7.631, 23.567], [2.877, 5.656, 19.373], [5.336, 7.637, 23.57], [9.354, 0.676, 19.719], [5.83, 6.023, 17.296], [8.155, 0.637, 23.53], [8.405, 9.406, 19.396], [4.191, 2.386, 23.142], [8.086, 5.825, 18.395], [2.94, 5.883, 21.55], [1.405, 8.091, 16.299], [1.528, 4.135, 22.034], [2.946, 9.397, 21.552], [4.532, 4.426, 19.04], [5.672, 9.39, 21.76], [6.199, 5.947, 19.351], [2.009, 9.751, 18.658], [2.897, 4.138, 23.508], [9.449, 2.382, 23.151], [0.412, 5.884, 21.751], [1.904, 7.5, 19.851], [8.151, 7.637, 23.525], [6.782, 4.137, 22.051], [0.094, 4.134, 23.569], [0.026, 0.319, 15.259], [2.944, 2.384, 21.551], [8.791, 0.427, 12.359], [2.898, 7.639, 23.502], [2.836, 0.521, 15.834], [0.71, 8.292, 18.233], [8.814, 1.839, 16.598], [9.446, 5.883, 23.15], [6.06, 8.449, 15.478], [8.151, 4.136, 23.525], [8.201, 9.394, 21.569], [1.058, 5.424, 16.132], [0.098, 0.634, 23.572], [9.85, 9.637, 17.834], [6.786, 0.638, 22.054], [2.683, 5.176, 17.389], [5.671, 2.387, 21.761], [6.781, 7.638, 22.052], [7.418, 9.993, 17.63], [1.159, 1.854, 18.496], [6.987, 1.985, 16.086], [9.895, 2.921, 15.479], [9.027, 10.342, 16.293], [4.418, 8.754, 17.419], [2.049, 2.418, 13.53], [8.764, 8.615, 15.649], [6.919, 7.769, 19.949], [5.383, 0.892, 16.115], [6.758, 0.85, 20.043], [5.844, 9.762, 16.839], [8.964, 4.569, 12.779], [10.45, 5.376, 12.116], [1.179, 6.129, 14.295], [1.143, 3.424, 15.757], [9.572, 4.77, 16.144], [4.792, 7.301, 16.291], [6.641, 2.307, 18.035]]}, "structure_after_r2SCAN": {"cell_angstrom": [10.5, 10.5, 29.0], "elements": "O O O Si O Si O Si O O O Si Si O Si O Si O O Si O O O Si Si O O O Si Si O Si O Si O Si O Si O Si O O Si O Si O O O O Si O O O O O O O O O O Si O Si O Si O O O O O Si O Hf Hf O Hf O O O O O O Hf O Hf Hf O Hf O Hf O O O O O Hf Hf Hf O O Hf O Hf O O O O Hf Hf O O O Hf O O O Hf O O Hf O O O Hf O O O O O O Hf O Hf O O O Hf O O Hf O O Hf O Tl Ga Ga Ga O Tl O O O O Ga Ga O O O O Ga O", "tags": "111010011010001111101001000000111001010101100100101101010011110010001110222112122122121111221112111212121121212122121122212221212111212212121221111111111111111111", "positions_angstrom": [[2.821, 5.734, 10.124], [6.598, 3.782, 15.658], [4.56, 0.312, 10.021], [3.048, 6.274, 8.658], [1.804, 7.364, 11.991], [3.704, 4.766, 6.193], [3.866, 1.414, 7.703], [3.931, 1.641, 16.005], [4.061, 8.898, 11.777], [5.513, 8.206, 5.578], [6.078, 6.29, 10.265], [8.765, 9.824, 6.511], [5.03, 0.634, 8.52], [2.208, 0.648, 5.754], [2.418, 8.848, 11.736], [3.921, 2.404, 17.443], [5.681, 7.43, 9.208], [6.166, 0.056, 12.105], [8.387, 1.618, 10.049], [8.962, 6.721, 6.702], [7.244, 4.85, 12.312], [8.94, 5.704, 7.982], [10.147, 10.12, 5.666], [1.364, 5.945, 12.673], [7.987, 1.631, 8.498], [7.657, 6.452, 5.732], [0.04, 3.918, 9.139], [5.44, 9.821, 7.629], [5.764, 9.775, 6.022], [8.961, 4.293, 8.778], [4.042, 2.931, 15.031], [5.247, 9.732, 11.037], [1.294, 1.453, 9.061], [3.611, 1.467, 6.103], [2.461, 5.691, 5.59], [7.739, 8.015, 14.543], [8.666, 0.412, 7.701], [7.499, 10.368, 13.048], [1.766, 6.825, 7.837], [1.065, 10.345, 9.299], [6.324, 6.992, 7.776], [7.786, 4.368, 9.922], [3.342, 4.492, 11.004], [6.371, 1.542, 8.57], [6.106, 6.777, 6.17], [7.492, 0.528, 14.55], [8.414, 3.063, 7.848], [5.112, 5.533, 5.767], [2.046, 9.48, 10.269], [1.471, 6.856, 6.228], [6.117, 8.768, 10.041], [10.168, 10.243, 10.131], [4.819, 0.511, 5.426], [2.646, 4.887, 12.437], [8.879, 8.308, 7.107], [4.958, 4.182, 10.995], [3.632, 4.993, 7.814], [3.628, 3.132, 5.781], [1.867, 9.723, 12.986], [0.101, 2.167, 11.206], [9.505, 0.954, 10.98], [7.888, 6.409, 14.592], [1.202, 9.896, 6.173], [1.726, 8.403, 5.693], [6.522, 4.873, 10.879], [1.096, 9.805, 7.777], [4.09, 7.516, 8.857], [7.354, 10.024, 5.694], [7.612, 8.731, 13.099], [2.424, 3.258, 10.442], [0.957, 2.779, 9.934], [10.402, 6.494, 5.96], [4.321, 9.383, 22.861], [9.578, 9.378, 22.873], [5.467, 0.63, 23.295], [4.552, 4.386, 16.385], [4.417, 0.401, 19.189], [0.541, 2.378, 21.477], [0.466, 6.196, 17.703], [5.793, 5.882, 21.476], [5.464, 4.133, 23.29], [4.514, 7.082, 19.194], [4.317, 5.88, 22.86], [8.323, 2.379, 21.29], [8.323, 2.253, 19.091], [1.658, 0.63, 21.759], [9.776, 7.811, 19.391], [1.453, 9.855, 14.914], [6.879, 3.985, 19.748], [9.924, 5.654, 19.34], [0.544, 9.38, 21.478], [8.319, 5.882, 21.29], [4.264, 5.874, 15.08], [9.211, 3.09, 13.724], [9.592, 3.751, 19.048], [1.653, 7.629, 21.755], [7.825, 5.263, 16.209], [5.218, 2.218, 19.177], [1.506, 4.478, 19.695], [3.027, 0.635, 23.234], [3.714, 9.075, 19.173], [0.22, 7.625, 23.288], [2.973, 5.666, 19.089], [5.463, 7.631, 23.292], [9.418, 0.674, 19.439], [5.92, 5.986, 17.045], [8.282, 0.631, 23.252], [8.482, 9.388, 19.141], [4.318, 2.38, 22.863], [8.174, 5.822, 18.146], [3.066, 5.877, 21.272], [1.459, 8.299, 16.055], [1.655, 4.128, 21.756], [3.072, 9.391, 21.273], [4.612, 4.429, 18.812], [5.798, 9.383, 21.482], [6.286, 5.941, 19.095], [2.054, 9.773, 18.469], [3.024, 4.132, 23.229], [9.575, 2.376, 22.873], [0.538, 5.877, 21.473], [2.001, 7.49, 19.569], [8.278, 7.631, 23.246], [6.909, 4.131, 21.772], [0.22, 4.127, 23.291], [-0.045, 0.6, 15.097], [3.071, 2.378, 21.272], [8.834, 0.421, 12.317], [3.024, 7.632, 23.224], [2.832, 0.548, 15.63], [0.781, 8.31, 17.968], [8.768, 1.81, 16.561], [9.573, 5.876, 22.872], [6.254, 8.342, 15.278], [8.277, 4.13, 23.246], [8.327, 9.388, 21.29], [1.046, 5.163, 16.003], [0.225, 0.628, 23.293], [9.887, 9.614, 17.566], [6.913, 0.632, 21.776], [2.783, 5.177, 17.099], [5.798, 2.381, 21.482], [6.908, 7.632, 21.773], [7.438, 9.936, 17.382], [1.238, 1.898, 18.368], [6.985, 1.979, 15.919], [9.995, 2.571, 15.284], [8.965, 10.353, 16.105], [4.455, 8.71, 17.101], [2.178, 2.364, 13.312], [8.971, 8.668, 15.307], [7.023, 7.764, 19.678], [5.384, 0.866, 15.89], [6.848, 0.877, 19.766], [5.88, 9.724, 16.55], [8.972, 4.564, 12.779], [10.448, 5.381, 12.081], [1.196, 6.039, 14.271], [1.211, 3.2, 15.634], [9.598, 4.523, 16.033], [4.885, 7.253, 16.008], [6.611, 2.354, 17.788]]}, "run_times": ["melt and quench of 2 cells with the learned potential PET-MAD, 64 runs (162 atoms): 3,101 to 7,456 s each on 4 vCPUs (AMD EPYC, Intel Xeon).", "r²SCAN relaxation, 126 runs (162 atoms): 112 to 1,014 s each on 16 vCPUs (AMD EPYC, Intel Xeon).", "HSE06 single point, 4 runs (162 atoms): 435 to 557 s each on 16 vCPUs (AMD EPYC)."]}